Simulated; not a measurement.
{"formula": "MgMnIr2", "space_group": "P4/mmm", "property": "Bader charges", "method": {"name": "r²SCAN, with Bader's analysis of the density", "program": "our DFT code", "known_error": "In our tests on over 100 crystals, our DFT code's and VASP's mean charges of an element differed by 0.01 e in the median, and by about 0.3 e at most, in perchlorates, where our DFT code's match a calculation with all the electrons."}, "notes": ["A Bader charge is not an oxidation state: in a salt it's usually smaller, and in an alloy it also counts how the atoms share the space.", "Our own script averages the atoms' charges, and gives any maximum of the density on a bond between two like atoms of a non-metal or metalloid to those atoms.", "Electrons between the atoms, as in an electride, count as an atom's unless the density has a maximum there.", "The values leave out spin–orbit coupling.", "The remaining notes are on the crystal's structure and ground state.", "r²SCAN can give a metal moments that are too large, or that the real one lacks, and can choose the wrong order."], "structure": {"cell": {"a": 4.303, "c": 3.044}, "sites": [["Mg", "1a", 0, 0, 0], ["Mn", "1c", 0.5, 0.5, 0], ["Ir", "2e", 0, 0.5, 0.5]], "relaxed_in": "r²SCAN", "starting_structure": "a calculated one from the Open Quantum Materials Database"}, "values": {"mean_charges_e": {"Mg": 1.62, "Mn": 0.91, "Ir": -1.27}, "mean_basin_volumes_Å3": {"Mg": 4.6, "Mn": 9.7, "Ir": 21.1}}, "ground_state": {"method": "r²SCAN", "program": "our DFT code", "energy_above_hull_meV_per_atom": 42, "magnetic_order": "antiferromagnetic"}, "run_times": {"this_property": ["Our DFT code, r²SCAN single point with Bader charges (16 atoms, 1,024 k-points, spin-polarised): 61 s on 16 vCPUs (AMD EPYC)."]}}